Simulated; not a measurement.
{"formula": "Mg(VO)2(PO4)2", "space_group": "C2/m", "property": "altermagnetism and spin splitting", "method": {"name": "r²SCAN+U (U = 1 eV on V)", "program": "dft", "known_error": "Its classing of a given order agreed with a second analysis for all 137 antiferromagnets in our tests, so it is as sure as the calculated order and structure."}, "notes": ["These values belong to the calculated collinear order, which may well not be the real one, and another order would have others.", "The remaining notes are on the crystal's structure and ground state.", "r²SCAN+U can choose the wrong magnetic order, or give one to a crystal that really has none.", "A U can give moments to a compound with one d electron that really has none, as it does the metal SrVO₃, and VO₂, whose ions really pair."], "structure": {"cell": {"a": 8.989, "b": 8.792, "c": 4.648, "beta": 94.94}, "sites": [["Mg", "2a", 0, 0, 0], ["V", "4i", 0.2472, 0, 0.5855], ["P", "4h", 0, 0.2523, 0.5], ["O", "4i", 0.2053, 0, 0.2416], ["O", "8j", 0.0926, 0.147, 0.7179], ["O", "8j", 0.1038, 0.3459, 0.3293]], "relaxed_in": "r²SCAN+U (U = 1 eV on V)", "starting_structure": "a calculated one from the Materials Project"}, "values": {"is_altermagnet": false, "largest_spin_moment_within_a_sphere_μB": 0.71}, "ground_state": {"method": "r²SCAN+U", "program": "dft", "energy_above_hull_meV_per_atom": 33, "magnetic_order": "antiferromagnetic"}, "notes_on_the_results": {"notes": ["In the calculated order, spins are parallel out to 4.45 Å, and opposed in all of the V–V pairs at 4.47 Å and in none at 4.65 Å. The real crystal's pattern can be another.", "It isn't an altermagnet, since a translation takes one spin's atoms to the other's, which makes the two spins' bands the same at every k-point. None of the orders that were searched is one.", "The remaining notes are on the crystal's structure and ground state.", "The crystal lies 33 meV per atom above another structure of this formula, one built by analogy with a form of NiV₂P₂O₁₀, in space group P2_1/c."]}}